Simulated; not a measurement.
{"formula": "Sr4CuIn3", "space_group": "Pmm2", "property": "Bader charges", "method": {"name": "r²SCAN, with Bader's analysis of the density", "program": "our DFT code", "known_error": "In our tests on over 100 crystals, our DFT code's and VASP's mean charges of an element differed by 0.01 e in the median, and by about 0.3 e at most, in perchlorates, where our DFT code's match a calculation with all the electrons."}, "notes": ["Sites are numbered by element in the order of the structure's list, and are given only where an element's atoms differ by 0.05 e or more.", "A Bader charge is not an oxidation state: in a salt it's usually smaller, and in an alloy it also counts how the atoms share the space.", "Our own script averages the atoms' charges, and gives any maximum of the density on a bond between two like atoms of a non-metal or metalloid to those atoms.", "Electrons between the atoms, as in an electride, count as an atom's unless the density has a maximum there."], "values": {"mean_charges_e": {"Sr": 1.3, "Cu": -1.13, "In": -1.35}, "charges_of_unlike_sites_e": {"In1": -1.3, "In2": -1.34, "In3": -1.41}, "mean_basin_volumes_Å3": {"Sr": 24.2, "Cu": 37.0, "In": 47.2}}, "structure": {"cell": {"a": 4.58, "b": 4.868, "c": 12.357}, "sites": [["Sr", "1a", 0, 0, 0], ["Sr", "1b", 0, 0.5, 0.2953], ["Sr", "1c", 0.5, 0, 0.5118], ["Sr", "1d", 0.5, 0.5, 0.788], ["Cu", "1a", 0, 0, 0.6892], ["In", "1b", 0, 0.5, 0.5938], ["In", "1c", 0.5, 0, 0.2208], ["In", "1d", 0.5, 0.5, 0.0727]], "relaxed_in": "r²SCAN", "starting_structure": "a calculated one from the Alexandria database"}, "ground_state": {"method": "r²SCAN", "program": "our DFT code", "energy_above_hull_meV_per_atom": 53, "magnetic_order": "none"}, "run_times": {"this_property": ["Our DFT code, r²SCAN single point with Bader charges (8 atoms, 336 k-points): 46 s on 4 vCPUs (AMD EPYC)."]}}